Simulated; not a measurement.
{"formula": "C8H6BrN3O", "space_group": "P-1", "property": "relaxed structure and formation energy", "method": {"name": "r²SCAN+rVV10", "program": "dft", "known_error": "On molecular and organic crystals with hydrogen in our tests, none with a Hubbard U, it put 14 formation energies 0.1 eV per atom below their measured enthalpies, and made volumes 5% too small, on average. Its competing phases and elements may have used any of our builds. Put on one zero, their energies agreed within 0.13 meV per atom in nine of ten, but about one magnetic run in fifty ended in another state."}, "notes": ["The hull is built from a list of measured and predicted phases of these elements, in the same method. Most of those were relaxed by a learned potential and then loosely by DFT, which in a few left the potential's cell as it was.", "The formation energy leaves out zero-point energy, which matters with so much hydrogen.", "The cohesive energy is relative to free atoms, and not to free molecules.", "An organic compound can lie far above the hull and still keep, since its bonds change only over high barriers.", "The groups are judged by their atoms' distances, and leave out bonds to metals.", "A label such as C1 counts that element's sites, in the structure's order.", "The formation energy is relative to graphite, H₂ molecules, O₂ molecules, N₂ molecules and solid Br₂.", "Our list of phases has no other structure of this formula, so none was compared.", "In a crystal of molecules, the gap in r²SCAN+rVV10 was typically 35 to 45% narrower than by G₀W₀ in our tests."], "values": {"formation_energy_eV_per_atom": 0.037, "energy_above_hull_meV_per_atom": 409, "cohesive_energy_eV_per_atom": 4.93, "band_gap_eV": 3.01, "gap_is_direct": false, "least_direct_gap_eV": 3.07, "density_g_per_cm3": 1.91, "volume_Å3_per_atom": 10.96, "magnetic_order": "none", "covalent_groups_of_non_metals_per_formula_unit": {"C8H6BrN3O": 1}, "dimensions_of_bonding": 0, "is_polar": false, "nearest_neighbours_Å": {"C–H": 1.08, "N–N": 1.13, "C–O": 1.22, "C–C": 1.38, "C–Br": 1.89}, "neighbours": {"C1, C2, C5, C7, C8, C10, C14 and C15": "1 H at 1.08 to 1.09 Å and 2 C at 1.38 to 1.40 Å (C–C–C 118 to 121°)", "C3 and C4": "3 C at 1.40 to 1.48 Å", "C6 and C16": "2 H at 1.09 to 1.10 Å (106 to 107° apart), 1 N at 1.46 Å and 1 C at 1.52 Å (N–C–C 112 to 113°)", "C9 and C12": "1 O at 1.22 Å and 2 C at 1.48 to 1.52 Å", "C11 and C13": "2 C at 1.39 Å (122 to 123° apart) and 1 Br at 1.89 to 1.90 Å", "H1, H2, H3, H4, H5, H6, H7, H8, H9, H10, H11 and H12": "1 C at 1.08 to 1.10 Å", "O1 and O2": "1 C at 1.22 Å", "N1 and N4": "1 N at 1.22 Å and 1 C at 1.46 Å (N–N–C 116 to 118°)", "N2 and N3": "2 N at 1.13 to 1.22 Å (170 to 171° apart)", "N5 and N6": "1 N at 1.13 to 1.14 Å", "Br1 and Br2": "1 C at 1.89 to 1.90 Å"}, "lowest_mixture_of_other_formulas": [{"formula": "C", "share_of_atoms": 0.401}, {"formula": "NH4Br", "space_group": "P-43m", "share_of_atoms": 0.316, "formation_energy_eV_per_atom": -0.6, "structure_is_from": "the Materials Project"}, {"formula": "NH4HCO3", "space_group": "Pccn", "share_of_atoms": 0.132, "formation_energy_eV_per_atom": -0.965, "structure_is_from": "the Materials Project"}, {"formula": "N2", "space_group": "P4_2/mnm", "share_of_atoms": 0.079, "formation_energy_eV_per_atom": -0.047, "structure_is_from": "the Materials Project"}, {"formula": "NH4CH2O2N", "space_group": "Ibam", "share_of_atoms": 0.072, "formation_energy_eV_per_atom": -0.731, "structure_is_from": "the Materials Project"}], "energy_above_that_mixture_meV_per_atom": 409}, "structure": {"cell": {"a": 9.044, "b": 10.44, "c": 10.116, "alpha": 92.92, "beta": 107.93, "gamma": 111.14}, "sites": [["C", "2i", 0.0187, 0.4267, 0.2852], ["C", "2i", 0.0202, 0.3133, 0.962], ["C", "2i", 0.0234, 0.9153, 0.146], ["C", "2i", 0.0636, 0.657, 0.3905], ["C", "2i", 0.0882, 0.82, 0.1132], ["C", "2i", 0.1144, 0.8979, 0.512], ["C", "2i", 0.127, 0.561, 0.3565], ["C", "2i", 0.1114, 0.3842, 0.6461], ["C", "2i", 0.1338, 0.0593, 0.2231], ["C", "2i", 0.1523, 0.1252, 0.8971], ["C", "2i", 0.1546, 0.61, 0.752], ["C", "2i", 0.1852, 0.8007, 0.462], ["C", "2i", 0.1935, 0.3503, 1.0042], ["C", "2i", 0.222, 0.5181, 0.7182], ["C", "2i", 0.2617, 0.2576, 0.9722], ["C", "2i", 0.324, 0.1055, 0.2639], ["H", "2i", 0.0063, 0.898, 0.4262], ["H", "2i", 0.0312, 0.6137, 0.0128], ["H", "2i", 0.0674, 0.3515, 0.2603], ["H", "2i", 0.0669, 0.8589, 0.596], ["H", "2i", 0.1649, 0.3135, 0.619], ["H", "2i", 0.2233, 0.8472, 0.1466], ["H", "2i", 0.201, 0.0496, 0.8722], ["H", "2i", 0.2626, 0.5931, 0.386], ["H", "2i", 0.3562, 0.0822, 0.1728], ["H", "2i", 0.3573, 0.5504, 0.7457], ["H", "2i", 0.3679, 0.0468, 0.3432], ["H", "2i", 0.3975, 0.2887, 0.0068], ["O", "2i", 0.0751, 0.1394, 0.2557], ["O", "2i", 0.3358, 0.8413, 0.4811], ["N", "2i", 0.2348, 0.0433, 0.5569], ["N", "2i", 0.3618, 0.0733, 0.6617], ["N", "2i", 0.4047, 0.3013, 0.4244], ["N", "2i", 0.4143, 0.2555, 0.315], ["N", "2i", 0.4106, 0.3591, 0.5253], ["N", "2i", 0.4825, 0.12, 0.7577], ["Br", "2i", 0.3048, 0.7934, 0.8525], ["Br", "2i", 0.3414, 0.5311, 0.1086]], "relaxed_in": "r²SCAN+rVV10", "before_relaxation": {"source": "a measured one from the Crystallography Open Database", "space_group": "P-1", "cell": {"a": 9.295, "b": 10.76, "c": 10.779, "alpha": 93.67, "beta": 110.31, "gamma": 111.88}, "sites": [["C", "2i", 0.0033, 0.4209, 0.276], ["C", "2i", 0.0181, 0.3056, 0.9565], ["C", "2i", 0.0177, 0.9151, 0.1479], ["C", "2i", 0.0513, 0.6435, 0.3859], ["C", "2i", 0.0857, 0.8271, 0.1173], ["C", "2i", 0.1066, 0.8809, 0.5073], ["C", "2i", 0.1117, 0.5538, 0.348], ["C", "2i", 0.1217, 0.4038, 0.6478], ["C", "2i", 0.1244, 0.0603, 0.2261], ["C", "2i", 0.157, 0.1358, 0.8956], ["C", "2i", 0.1681, 0.6219, 0.7578], ["C", "2i", 0.1724, 0.7876, 0.4591], ["C", "2i", 0.19, 0.3521, 0.9996], ["C", "2i", 0.2321, 0.5375, 0.7198], ["C", "2i", 0.2614, 0.2687, 0.9702], ["C", "2i", 0.3133, 0.1161, 0.2675], ["H", "2i", 0.0014, 0.8689, 0.4353], ["H", "2i", 0.0282, 0.6368, 0.023], ["H", "2i", 0.0446, 0.3614, 0.2508], ["H", "2i", 0.0814, 0.8533, 0.584], ["H", "2i", 0.1638, 0.3452, 0.6219], ["H", "2i", 0.2024, 0.8585, 0.1471], ["H", "2i", 0.2043, 0.0795, 0.8743], ["H", "2i", 0.2273, 0.5838, 0.3716], ["H", "2i", 0.3358, 0.0935, 0.1897], ["H", "2i", 0.3475, 0.5691, 0.7417], ["H", "2i", 0.3592, 0.0717, 0.3366], ["H", "2i", 0.3782, 0.3015, 0], ["O", "2i", 0.0623, 0.1311, 0.2564], ["O", "2i", 0.3212, 0.8311, 0.4804], ["N", "2i", 0.2227, 0.0264, 0.5475], ["N", "2i", 0.3533, 0.0615, 0.6507], ["N", "2i", 0.3966, 0.305, 0.4285], ["N", "2i", 0.4004, 0.2661, 0.3206], ["N", "2i", 0.4082, 0.3554, 0.5287], ["N", "2i", 0.4758, 0.1116, 0.7431], ["Br", "2i", 0.3195, 0.8037, 0.8622], ["Br", "2i", 0.3326, 0.5339, 0.1038]]}}, "measured": ["Measured at an unlisted temperature: a = 9.295 Å, b = 10.760 Å, c = 10.779 Å, α = 93.67°, β = 110.31° and γ = 111.88° (Mandel et al., Organic letters, 2006; COD 1506142). The relaxed volume is 8.9% smaller. In the measured cell, the relaxed fractional coordinates put every atom but H within 0.23 Å of its measured place, and every H within 0.35 Å. A measured place of H is often rough, above all where it was found with X-rays, which hardly see H and put it too near the atom that it is bonded to."], "notes_on_the_results": {"notes": ["DFT reaches this structure both by itself and after a learned potential has taken the relaxation's first steps. No distortion of lower symmetry was looked for, except any that an order of spins or orbitals brings, so the crystal may be unstable against one.", "Its volume ends 9% smaller and its cell's c ends 6% shorter than in the measured structure from which it began. The calculation leaves out thermal and zero-point expansion.", "The strongest bonds, judged by their lengths, form separate C₈H₆ON₃Br groups, and the shortest contact between those is H–H at 2.21 Å. Between atoms other than H it is N–N at 2.96 Å.", "No moments survive from a start with parallel spins.", "The band gap is indirect, from a point near k = (−0.38, 0.38, 0.29) to the zone-boundary point k = (0, 0.5, −0.5). The least direct gap lies at a point near k = (−0.27, 0.5, 0.5). Here k is in the reciprocal axes of the conventional cell."]}, "run_times": {"relaxation_and_ground_state": ["The learned potential PET-MAD, first guess at the structure, which DFT may not use (76 atoms): 75 s on 4 vCPUs (AMD EPYC).", "r²SCAN+rVV10 single point, 2 runs (76 atoms, 12 k-points, spin-polarised): 35 to 36 s each on 16 vCPUs (Intel Xeon).", "r²SCAN+rVV10 relaxation, 5 runs (76 atoms): from 15 s (12 k-points, 2 steps) to 47 s (12 k-points, 16 steps) on 16 vCPUs (Intel Xeon), summing to 2.7 min.", "r²SCAN+rVV10 single point with band energies, 3 runs (76 atoms, 12 k-points): from 17 s (bands at 15 k-points) to 44 s (bands at 37 k-points) on 16 vCPUs (Intel Xeon), summing to 99 s.", "Together these used 93 vCPU-minutes."]}}